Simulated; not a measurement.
{"formula": "BaRh2In2", "space_group": "C2/m", "property": "Bader charges", "method": {"name": "r²SCAN, with Bader's analysis of the density", "program": "our DFT code", "known_error": "In our tests on over 100 crystals, our DFT code's and VASP's mean charges of an element differed by 0.01 e in the median, and by about 0.3 e at most, in perchlorates, where our DFT code's match a calculation with all the electrons."}, "notes": ["A Bader charge is not an oxidation state: in a salt it's usually smaller, and in an alloy it also counts how the atoms share the space.", "Our own script averages the atoms' charges, and gives any maximum of the density on a bond between two like atoms of a non-metal or metalloid to those atoms.", "Electrons between the atoms, as in an electride, count as an atom's unless the density has a maximum there."], "caution": "The crystal's structure or ground state is in some doubt; see the notes after the results.", "values": {"mean_charges_e": {"Ba": 1.27, "Rh": -0.79, "In": 0.16}, "mean_basin_volumes_Å3": {"Ba": 26.7, "Rh": 22.6, "In": 25.0}}, "structure": {"cell": {"a": 11.286, "b": 4.448, "c": 5.026, "beta": 104.89}, "sites": [["Ba", "2a", 0, 0, 0], ["Rh", "4i", 0.2569, 0, 0.8607], ["In", "4i", 0.3488, 0, 0.4192]], "relaxed_in": "r²SCAN", "starting_structure": "a calculated one, made by putting other elements into a structure from the Materials Project or the Crystallography Open Database and relaxing it with the learned potential PET-OMat"}, "ground_state": {"method": "r²SCAN", "program": "our DFT code", "energy_above_hull_meV_per_atom": 32, "magnetic_order": "none"}, "notes_on_the_results": {"notes": ["The remaining notes are on the crystal's structure and ground state.", "Another structure of this formula, one from Alexandria in space group Fddd, lies 22 meV per atom below the crystal."]}, "run_times": {"this_property": ["Our DFT code, r²SCAN single point with Bader charges (5 atoms, 768 k-points): 26 s on 4 vCPUs (AMD EPYC)."]}}